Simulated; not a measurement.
{"formula": "Ta4CN3", "space_group": "Pm-3m", "property": "Raman spectrum", "method": {"name": "harmonic modes at Γ, from force constants by perturbation theory in r²SCAN", "program": "The DFT code, with our own scripts for the modes and their symmetries", "known_error": "In our tests on 8 metals, half of 23 measured Raman lines were met within 2.1%, but three were 13 to 15% off; none of those crystals had an imaginary mode at Γ."}, "notes": ["The k-points can move a metal's low modes far: in our tests a denser mesh raised one by half in one metal, and made a large imaginary one real in another.", "The values leave out spin–orbit coupling."], "caution": "Some of these results are doubtful; see the notes after them.", "values": {"lines_allowed_by_symmetry": 0, "strongest_line_cm-1": null, "strongest_line_percent_of_area": null, "strongest_line_efficiency_1e-9_per_cm_per_sr": null, "total_efficiency_1e-9_per_cm_per_sr": null, "lines": [], "optical_modes_by_where_symmetry_allows_them": {"infrared": "5T1u", "neither Raman nor infrared": "2T2u"}}, "structure": {"cell": {"a": 4.412}, "sites": [["Ta", "1a", 0, 0, 0], ["Ta", "3c", 0, 0.5, 0.5], ["C", "1b", 0.5, 0.5, 0.5], ["N", "3d", 0.5, 0, 0]], "relaxed_in": "r²SCAN", "starting_structure": "an ordered model of a disordered alloy, made by putting other elements into a structure from the Materials Project or the Crystallography Open Database and relaxing it with the learned potential PET-OMat"}, "ground_state": {"method": "r²SCAN", "program": "dft", "energy_above_hull_meV_per_atom": 284, "magnetic_order": "none"}, "notes_on_the_results": {"notes": ["There is no first-order Raman line. Weaker scattering by pairs of phonons isn't calculated.", "No strongest line or area counts as a value, since the structure is unstable as calculated.", "An imaginary frequency means that in r²SCAN the crystal would distort along that vibration. Moving the atoms along the vibration at 199i cm⁻¹ would lower the space group to P4mm, R3m or Amm2, or further, depending on how its components are combined.", "An imaginary mode, T1u at 199i cm⁻¹, isn't Raman-active, and so isn't among the lines.", "Its harmonic spectrum, by frozen waves, has a mode of 192i cm⁻¹ at Γ, so the crystal may distort at 0 K, and all of this is for the undistorted structure."]}, "run_times": {"this_property": ["r²SCAN DFPT Γ-point phonons with their ground state (8 atoms, 11×11×11 k-mesh): 2.4 min on 16 vCPUs (AMD EPYC)."]}}